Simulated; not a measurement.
{"fragment": "NbBr", "formula": "NbBr", "face": "NbSi₂(10-12)", "about": "Part of a network of reactions for the thermal atomic layer deposition of NbSi2 on itself. The slab was cut from the crystal at rev-vdW-DF2's lattice (a = 4.810, c = 6.607 Å), and is 7.6 Å thick, with its lowest 52% of atoms held and Si outermost. In rev-vdW-DF2 it had the lowest surface energy, by only 1 to 3%, of 24 endings of 6 low-index faces that aren't polar, each in its smallest cell, at chemical potentials midway between those of the film's equilibria with its two neighbouring solids. In rev-vdW-DF2's tests of this slab with Cl, CO and an adatom, a finer k-mesh than the energies' moved an energy of adsorption by up to 0.006 eV (0.5%), a wider cell (where the site was the same) by 0.01 eV (1.0%), and more held layers by 0.03 eV (2.5%), where the percentages are of those energies' mean size.", "method": "Plane-wave PAW DFT. rev-vdW-DF2 made the structures and vibrations, from starts that learned potentials proposed, and r²SCAN+rVV10, optB88-vdW and RPBE are single points on those structures. optB88-vdW is close kin to rev-vdW-DF2, so their agreement shows little, and RPBE has no dispersion, so it binds large fragments too weakly. A star marks what is adsorbed. Each fragment is alone in its cell on a clean face, where a film that grows is crowded and rough. Energies are electronic, with no zero-point energy unless they say so. The slab is Nb27Si60, with its lowest 45 atoms held, in a cell of 1.53 nm² by 25 Å, with a dipole correction. Its k-mesh is 2×2 shifted for structures and 3×3 shifted for energies, which are extrapolated from a Gaussian smearing of 0.2 eV. Each energy had a search for lower electronic states. rev-vdW-DF2's also tested for a magnet, and the other methods have spin only where it found one. Free molecules and solids were relaxed in rev-vdW-DF2 too, in cells and meshes of their own, and each method has one cutoff for them and the slab. Atoms count as bonded within 1.22 times the sum of their covalent radii plus 0.1 Å, and hollows of different stacking aren't told apart. Wavenumbers are with the slab held still, so by the reduced mass the stretch of a bond to one of its atoms is too low, by up to about half where that atom is much the lighter.", "search": "The learned potential PET-MAD relaxed 40 starts, which were made by docking it at random sites. It then tried 16 changes to the lowest. Another learned potential relaxed 48 more starts. DFT relaxed 2 of the proposed structures.", "known_errors": ["Against 9 binding energies of H, O and small molecules on Ru, Rh and Ir, derived from measurements, the mean absolute error was 0.33 eV (29% of the mean size) in rev-vdW-DF2, 0.49 (43%) in r²SCAN+rVV10, 0.33 (29%) in optB88-vdW and 0.29 (25%) in RPBE. In rev-vdW-DF2, all of them were too strong. RPBE's error is mostly that of NH₃ and two alkanes, which it binds too weakly or not at all. In rev-vdW-DF2, 7 differences between them of over 0.2 eV (0.61 on average) were 25% off, and 100% had the right sign. So rev-vdW-DF2 missed our pass mark (0.2 eV and 25%, with differences under 50% off and 85% right in sign). Trends between faces are barely tested. No measured case had a halogen, a precursor or a large ligand, or was on Mo or a compound.", "In all 26 whole reactions that were checked against tabulated enthalpies (of metal halides, carbonyls and RuO₄), all four methods put the way from the gaseous precursor to the film too far uphill, by a mean 1.6 to 1.9 eV a molecule (47% to 57% of the mean size). Their spread doesn't show this error, and how it's shared among the steps is unknown.", "A random 75 early fragments were searched again, about three times as hard and from another seed. In rev-vdW-DF2 that found a state over 0.1 eV lower (3% of a mean formation energy) in 6 of them, by at most 0.8 eV. The larger ones among them had had about 50 to 65 starts on PET-MAD, where later ones have 112."], "formation_energy_eV": {"reaction": "Nb(solid) + HBr(g) → NbBr* + 0.5 H2(g)", "rev-vdW-DF2": -2.02, "r²SCAN+rVV10": -2.27, "optB88-vdW": -2.04, "RPBE": -1.96, "range": "0.31 eV, 15% of their mean size (0.25 eV without RPBE)", "signs": "agree"}, "in_rev-vdW-DF2": {"bonded": "Nb to 2 Nb and 5 Si", "bonds_to_the_slab_Å": {"Nb1–Si(s)": [2.55, 2.58, 2.65, 2.67, 2.77], "Nb1–Nb(s)": [3.2, 3.2]}, "own_bonds_Å": {"Nb1–Br2": 2.46}, "bader_charge_e": 0.49, "bader_charges_e": {"Nb1": 1.01, "Br2": -0.51}, "work_function_eV": {"clean": 4.98, "with_it": 5.14}, "d_band_centre_of_the_bonded_atoms_when_clean_eV": 0.64, "largest_move_of_a_slab_atom_Å": 0.31, "wavenumbers_cm-1": "24 29 126 132 189 296", "poses_and_their_eV_above_it_on_the_structures_mesh": [["Nb to 2 Nb and 5 Si", 0.0], ["Nb to 2 Nb and 5 Si; Br to 1 Nb", 0.46]], "structure_Å": "Nb1 0.00 0.00 0.94; Br2 0.40 -0.38 3.34; Si(s) -0.21 0.14 -1.63; Nb(s) -2.63 -0.81 -0.70; Nb(s) 0.56 2.68 -0.72; Si(s) 1.62 -1.41 -0.66; Si(s) -0.79 -2.48 -0.01; Si(s) 2.31 0.92 0.00; Si(s) -1.83 1.58 0.10"}, "run_times": ["a search for a fragment's poses with the learned potential PET-MAD (89 atoms): 218 s on 16 vCPUs (Intel Xeon).", "relaxations with a learned potential, and not DFT (89 atoms): 10 s on one shared H100.", "rev-vdW-DF2 relaxation of a slab, 3 runs (87 to 89 atoms): 33 to 374 s each on 16 vCPUs (AMD EPYC, Intel Xeon).", "rev-vdW-DF2 single point on a slab, with a search for lower electronic states, 3 runs (87 to 89 atoms): 16 to 381 s each on 16 vCPUs (AMD EPYC, Intel Xeon).", "r²SCAN+rVV10 single point on a slab, with a search for lower electronic states, 2 runs (87 to 89 atoms): 89 to 140 s each on 16 vCPUs (AMD EPYC).", "optB88-vdW single point on a slab, with a search for lower electronic states, 2 runs (87 to 89 atoms): 37 to 48 s each on 16 vCPUs (AMD EPYC).", "RPBE single point on a slab, with a search for lower electronic states, 2 runs (87 to 89 atoms): 24 to 46 s each on 16 vCPUs (AMD EPYC, Intel Xeon).", "rev-vdW-DF2 force constants of an adsorbate by finite differences in the DFT code (89 atoms): 446 s on 16 vCPUs (Intel Xeon)."]}